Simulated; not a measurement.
{"formula": "Pu2I5", "space_group": "C2/c", "property": "electric field gradients and quadrupole couplings", "method": {"name": "r²SCAN+U (U = 1 eV on Pu)", "program": "dft", "known_error": "In our tests on 74 crystals, none a known magnet or with a U, 83 quadrupole couplings lay typically 10% from the measured ones, but small ones can be far off, and in four salts with nearly degenerate d orbitals Fe's Mössbauer splittings were mostly 1.6 to 3 times too large."}, "notes": ["The gradients are for atoms at rest. Vzz is the tensor's principal value of largest size. A coupling is the size of eQVzz/h, for the isotope's tabulated quadrupole moment Q (Stone, IAEA, INDC(NDS)-0833, 2021). A site's number counts its element's sites in the structure's order.", "Spin–orbit coupling is left out, which can move the gradients at and beside Pu and I. In our tests it moved some heavy elements' by next to nothing, and Bi's in Bi₂Se₃ by over half.", "The gradients are those of the magnetic state, whose order, uneven filling of the orbitals or slight distortion can give a site a gradient or an asymmetry that the structure's symmetry forbids. Where it makes a site's atoms differ, the largest is given. An NQR line leaves out the hyperfine field of that order, which would split it.", "The remaining notes are on the crystal's structure and ground state.", "In our tests, r²SCAN+U put plutonium's dihalides, Pu₂Cl₅ and Pu₂Br₅ 40 to 110 meV per atom below mixtures of the metal and the trihalide. That is doubtful, since a study of the phase diagram of Pu and PuCl₃ found no lower chloride (Los Alamos report LADC-5728).", "The ground state's moments on plutonium are the spins alone, without the orbital moments that spin–orbit coupling brings. The real moments on plutonium, and their order, may be quite different, and in many such metals they vanish.", "r²SCAN+U can choose the wrong magnetic order, or give one to a crystal that really has none."], "caution": "Some of these results are doubtful; see the notes after them.", "values": {"sites": {"Pu": {"Vzz_1e21_V_per_m2": null}, "I1": {"Vzz_1e21_V_per_m2": 8.94, "asymmetry": 0.06, "Vzz_axis": "at 74° to its shortest bond (to Pu)", "isotope": "127I", "quadrupole_coupling_size_MHz": 149, "highest_NQR_line_MHz": 44.6}, "I2": {"Vzz_1e21_V_per_m2": -16.2, "asymmetry": 0.98, "isotope": "127I", "quadrupole_coupling_size_MHz": 269, "highest_NQR_line_MHz": 71.3}, "I3": {"Vzz_1e21_V_per_m2": -22.5, "asymmetry": 0.37, "Vzz_axis": "at 88° to its shortest bond (to Pu)", "isotope": "127I", "quadrupole_coupling_size_MHz": 374, "highest_NQR_line_MHz": 109}}}, "structure": {"cell": {"a": 17.668, "b": 7.477, "c": 8.297, "beta": 96.93}, "sites": [["Pu", "8f", 0.1139, 0.2226, 0.0853], ["I", "4e", 0, 0.9311, 0.25], ["I", "8f", 0.0886, 0.3854, 0.4284], ["I", "8f", 0.2176, 0.0879, 0.8142]], "relaxed_in": "r²SCAN+U (U = 1 eV on Pu)", "starting_structure": "a calculated one from the Alexandria database"}, "ground_state": {"method": "r²SCAN+U", "program": "dft", "energy_above_hull_meV_per_atom": 29, "magnetic_order": "ferromagnetic", "kind_of_order_is_decided_in_this_method": false}, "notes_on_the_results": {"notes": ["In 10²¹ V/m², Vzz comes out as +12.0 (asymmetry 0.69) at Pu. That isn't given as a value, since the f shell may be partly filled, and this calculation can't be relied on for which of its orbitals are filled.", "By Löwdin's projections, I1's p orbital along the axis of Vzz holds 1.72 electrons, and the two across it 1.75 each on average; I2's p orbital along the axis of Vzz holds 1.83 electrons, and the two across it 1.72 each on average; I3's p orbital along the axis of Vzz holds 1.85 electrons, and the two across it 1.70 each on average. These counts move charge from anions to cations, so they compare only between sites with like neighbours, and to about 0.03 electron. In our tests an imbalance of under 0.2 electron followed the gradient poorly.", "Where the asymmetry is near 1, Vzz's sign and axis say little.", "The remaining notes are on the crystal's structure and ground state.", "The crystal lies 29 meV per atom above another structure of this formula, one built by analogy with a form of Pr₂I₅, in space group P2_1/m.", "The magnetic order is undecided, since the lowest states are too close to rank with confidence.", "The electrons with a U may settle in several states, and this is the lowest that a search found in this cell.", "The crystal comes out as a metal with its U, which suits insulators: a U favours moments, and an order of charges or orbitals that would open a gap can be missed."]}, "run_times": {"this_property": ["r²SCAN+U single point with electric field gradients, 2 runs (14 atoms, spin-polarised): 3.4 min (192 k-points) and 6.0 min (360 k-points) on 16 vCPUs (Intel Xeon).", "r²SCAN+U single point (14 atoms, 192 k-points, spin-polarised): 4.7 min on 16 vCPUs (Intel Xeon).", "Together these used 3.8 vCPU-hours."]}}